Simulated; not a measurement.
{"material": "amorphous Nd₂O₃ on 3C-SiC", "family": "amorphous insulators on silicon, germanium and other cubic channels", "design": {"channel": "3C-SiC", "host": "Nd", "guest": null, "share": 0.4, "nitrogen": 0}, "what": "one periodic stack of partly crystallised Nd₂O₃ and 3C-SiC(001), with two interfaces", "formula": "Nd30C60O65Si70", "method": "A stack is periodic, with two abrupt interfaces on 3C-SiC(001), and has no native oxide, interlayer, hydrogen or fixed charge. Both of the channel's faces end in Si. The insulator has just enough extra anions to take the electrons of the faces' cut bonds. The insulator was melted and quenched between the faces by the learned potential PET-MAD, with every mass set to 25 u, under restraints that keep the channel whole, its back bonds free of anions, the anions apart and the film unpolarised. Then r²SCAN relaxed it for up to about eight steps at one k-point, with the channel's inner planes held, and lined up the two sides by the potentials at their atoms. The insulator's edges are medians over 6 cells of the glass alone, which PET-MAD quenched and r²SCAN relaxed. They are from PBE0 with 1/ε∞ of exact exchange, in one snapshot of PET-MAD's zero-point and 300 K vibrations. The channel's edges are HSE06's at r²SCAN's lattice, with the valence edge raised as spin–orbit coupling raises r²SCAN's. The code is our DFT code, but for the channel's lattice and spin–orbit shift and the glass's ε∞, which are VASP's.", "check_against_measurements": {"summary": "This method failed its check, against internal photoemission from one group on 12 channels and photoemission from seven groups on silicon. Between channels, a change in the insulator's conduction edge over the channel's valence edge was 0.68 eV off (root mean square), where 0.5 was allowed and predicting no change gives 0.70. A change of insulator was 0.69 eV off for electrons, against 0.64, and 0.87 for holes, against 0.92. Without silica, both were about twice as far off as predicting no change. Against internal photoemission, the conduction edges of insulators other than silica lay 0.5 eV too low on silicon, on average, and 0.5 eV too high on germanium. Barriers for holes were 0.7 eV too high on average, and Al₂O₃'s and HfO₂'s on silicon 0.9 to 2.3 eV too high. Nine of the alloy channels weren't compared, SiGe among them. The channel's gap, which the barrier for electrons subtracts, is unchecked, as are the density, the permittivity and the bonds.", "properties": {}}, "known_limit": "Where our DFT code holds a lanthanide's 4f shell in the core, it uses pslibrary's PAW files with an added f projector. That projector was set by agreement with VASP, so a repeat in VASP isn't wholly independent.", "caveats": ["The potential feels no long-range field, and it sets where the ions near the interface end up, and so the interface's dipole. Melting eight pairs again in r²SCAN moved their mean barriers by up to 0.7 eV, and the standard errors leave that out.", "A stack has a gap if r²SCAN gives it over 0.3 eV at its one k-point. The others are averaged in, and the mean is unsound if they are the majority.", "The learned potential treated Nd as La. DFT has Nd with its 4f shell in the core, so the edges leave out any 4f levels.", "By our own rule, a cell is partly crystallised if its cations' strongest Bragg peak is over half a perfect crystal's. Glassy ones have 0.15 to 0.4 of it, and some lie between.", "The hybrid's gaps of these glasses can miss those of real films by about 2 eV either way. Silica's is 9.9 eV against a measured 8.9 (Afanas'ev and Stesmans, 2000)."], "caution": "Some of these results are doubtful; see the notes after them.", "this_stack": {"electron_barrier_ev": 2.645, "hole_barrier_ev": 0.087, "r2scan_gap_at_one_k_point_ev": 1.945}, "mean_of_all_stacks": {"electron_barrier_ev": 2.502, "hole_barrier_ev": 0.229, "percent_with_a_gap": 100.0}, "partly_crystallised": true, "strongest_bragg_peak_of_the_cations": 0.609, "mean_atom_of_the_channel_faces": {"bonds_to_insulator_anions": 2.0, "bonds_to_insulator_cations": 0.0, "bonds_along_the_face": 0.0, "share_with_under_four_bonds": 0.0}, "largest_force_left_ev_angstrom": 0.186, "quench_ps": 13.8, "structure_from_learned_potential": {"lattice_angstrom": [[8.708, 4.354, 0.0], [-4.354, 8.708, 0.0], [0.0, 0.0, 32.948]], "sites_fractional": [["Si", 0.0339, 0.002, 0.4016], ["Si", 0.3168, 0.1056, 0.393], ["Si", 0.1804, 0.3932, 0.3926], ["Si", 0.4647, 0.4877, 0.3996], ["Si", 0.3861, 0.7949, 0.3898], ["Si", 0.6725, 0.8964, 0.4001], ["Si", 0.6031, 0.2016, 0.3949], ["Si", 0.8941, 0.2978, 0.3946], ["Si", 0.8285, 0.613, 0.4023], ["Si", 0.1114, 0.7011, 0.3903], ["C", 0.2484, 0.249, 0.3618], ["C", 0.3516, 0.9519, 0.3608], ["C", 0.4437, 0.6402, 0.3633], ["C", 0.5453, 0.3523, 0.3649], ["C", 0.6494, 0.0477, 0.3646], ["C", 0.7516, 0.7523, 0.3681], ["C", 0.8477, 0.4551, 0.3657], ["C", 0.9529, 0.1438, 0.3664], ["C", 0.0557, 0.8557, 0.3632], ["C", 0.1476, 0.5466, 0.3605], ["Si", 0.0984, 0.1971, 0.3299], ["Si", 0.2005, 0.9025, 0.3286], ["Si", 0.2983, 0.5964, 0.3284], ["Si", 0.3994, 0.3009, 0.3295], ["Si", 0.5026, 0.0001, 0.3291], ["Si", 0.6012, 0.6963, 0.3318], ["Si", 0.6973, 0.4039, 0.3315], ["Si", 0.8019, 0.0961, 0.3314], ["Si", 0.8995, 0.8035, 0.3316], ["Si", 0.9953, 0.4997, 0.3293], ["C", 0.15, 0.05, 0.2973], ["C", 0.45, 0.15, 0.2973], ["C", 0.35, 0.45, 0.2973], ["C", 0.65, 0.55, 0.2973], ["C", 0.55, 0.85, 0.2973], ["C", 0.85, 0.95, 0.2973], ["C", 0.75, 0.25, 0.2973], ["C", 0.05, 0.35, 0.2973], ["C", 0.95, 0.65, 0.2973], ["C", 0.25, 0.75, 0.2973], ["Si", 0.0, 0.0, 0.2643], ["Si", 0.3, 0.1, 0.2643], ["Si", 0.2, 0.4, 0.2643], ["Si", 0.5, 0.5, 0.2643], ["Si", 0.4, 0.8, 0.2643], ["Si", 0.7, 0.9, 0.2643], ["Si", 0.6, 0.2, 0.2643], ["Si", 0.9, 0.3, 0.2643], ["Si", 0.8, 0.6, 0.2643], ["Si", 0.1, 0.7, 0.2643], ["C", 0.25, 0.25, 0.2313], ["C", 0.35, 0.95, 0.2313], ["C", 0.45, 0.65, 0.2313], ["C", 0.55, 0.35, 0.2313], ["C", 0.65, 0.05, 0.2313], ["C", 0.75, 0.75, 0.2313], ["C", 0.85, 0.45, 0.2313], ["C", 0.95, 0.15, 0.2313], ["C", 0.05, 0.85, 0.2313], ["C", 0.15, 0.55, 0.2313], ["Si", 0.1, 0.2, 0.1982], ["Si", 0.2, 0.9, 0.1982], ["Si", 0.3, 0.6, 0.1982], ["Si", 0.4, 0.3, 0.1982], ["Si", 0.5, 1.0, 0.1982], ["Si", 0.6, 0.7, 0.1982], ["Si", 0.7, 0.4, 0.1982], ["Si", 0.8, 0.1, 0.1982], ["Si", 0.9, 0.8, 0.1982], ["Si", 1.0, 0.5, 0.1982], ["C", 0.15, 0.05, 0.1652], ["C", 0.45, 0.15, 0.1652], ["C", 0.35, 0.45, 0.1652], ["C", 0.65, 0.55, 0.1652], ["C", 0.55, 0.85, 0.1652], ["C", 0.85, 0.95, 0.1652], ["C", 0.75, 0.25, 0.1652], ["C", 0.05, 0.35, 0.1652], ["C", 0.95, 0.65, 0.1652], ["C", 0.25, 0.75, 0.1652], ["Si", 0.0, 0.0, 0.1321], ["Si", 0.3, 0.1, 0.1321], ["Si", 0.2, 0.4, 0.1321], ["Si", 0.5, 0.5, 0.1321], ["Si", 0.4, 0.8, 0.1321], ["Si", 0.7, 0.9, 0.1321], ["Si", 0.6, 0.2, 0.1321], ["Si", 0.9, 0.3, 0.1321], ["Si", 0.8, 0.6, 0.1321], ["Si", 0.1, 0.7, 0.1321], ["C", 0.25, 0.25, 0.0991], ["C", 0.35, 0.95, 0.0991], ["C", 0.45, 0.65, 0.0991], ["C", 0.55, 0.35, 0.0991], ["C", 0.65, 0.05, 0.0991], ["C", 0.75, 0.75, 0.0991], ["C", 0.85, 0.45, 0.0991], ["C", 0.95, 0.15, 0.0991], ["C", 0.05, 0.85, 0.0991], ["C", 0.15, 0.55, 0.0991], ["Si", 0.1002, 0.2005, 0.0662], ["Si", 0.2051, 0.9009, 0.0653], ["Si", 0.3009, 0.6021, 0.0673], ["Si", 0.3991, 0.3006, 0.0674], ["Si", 0.4947, 0.0007, 0.0656], ["Si", 0.5993, 0.7017, 0.0664], ["Si", 0.7054, 0.4012, 0.0656], ["Si", 0.8012, 0.102, 0.0669], ["Si", 0.8985, 0.7994, 0.067], ["Si", 0.9941, 0.5008, 0.0653], ["C", 0.1566, 0.0524, 0.0312], ["C", 0.4465, 0.1541, 0.0324], ["C", 0.3501, 0.4524, 0.0351], ["C", 0.6555, 0.5529, 0.0329], ["C", 0.543, 0.851, 0.0318], ["C", 0.8499, 0.9504, 0.0349], ["C", 0.7565, 0.2504, 0.031], ["C", 0.0448, 0.3496, 0.0321], ["C", 0.9435, 0.6535, 0.0309], ["C", 0.2545, 0.7482, 0.0315], ["Si", 0.0052, 0.9847, 0.0037], ["Si", 0.2948, 0.1334, 0.9962], ["Si", 0.1935, 0.4189, 0.0043], ["Si", 0.5072, 0.4872, 0.0046], ["Si", 0.4077, 0.7711, 0.9955], ["Si", 0.6934, 0.9185, 0.0038], ["Si", 0.6004, 0.2013, 0.0025], ["Si", 0.9134, 0.2723, 0.9953], ["Si", 0.7853, 0.6316, 0.9957], ["Si", 0.0997, 0.7018, 0.002], ["O", 0.3981, 0.8405, 0.8652], ["O", 0.1941, 0.4249, 0.8787], ["Nd", 0.8303, 0.0231, 0.5008], ["O", 0.9558, 0.1127, 0.9757], ["O", 0.0092, 0.046, 0.8687], ["Nd", 0.1157, 0.2494, 0.835], ["O", 0.3848, 0.8313, 0.9514], ["O", 0.5051, 0.3299, 0.7014], ["O", 0.2695, 0.156, 0.7839], ["O", 0.8387, 0.1168, 0.6987], ["Nd", 0.719, 0.2913, 0.7309], ["O", 0.7848, 0.6406, 0.867], ["O", 0.6905, 0.8362, 0.5339], ["O", 0.5234, 0.8143, 0.6116], ["O", 0.7914, 0.5634, 0.9525], ["O", 0.0555, 0.846, 0.9764], ["Nd", 0.3161, 0.8549, 0.6455], ["Nd", 0.7522, 0.2805, 0.5803], ["Nd", 0.4119, 0.244, 0.6398], ["O", 0.2315, 0.0691, 0.6876], ["O", 0.7043, 0.9464, 0.8701], ["O", 0.1861, 0.0586, 0.42], ["O", 0.3968, 0.7918, 0.7079], ["O", 0.8909, 0.3383, 0.8621], ["O", 0.1754, 0.3325, 0.6199], ["O", 0.2863, 0.3045, 0.5311], ["Nd", 0.1581, 0.8152, 0.493], ["O", 0.7195, 0.927, 0.4452], ["O", 0.0912, 0.727, 0.8779], ["O", 0.4967, 0.4154, 0.5983], ["O", 0.1445, 0.5574, 0.9767], ["O", 0.5493, 0.3446, 0.9776], ["Nd", 0.969, 0.5238, 0.9041], ["O", 0.6014, 0.2455, 0.8792], ["O", 0.4469, 0.5798, 0.5292], ["O", 0.135, 0.7721, 0.7877], ["Nd", 0.5891, 0.7313, 0.7514], ["Nd", 0.5739, 0.7203, 0.4833], ["O", 0.0884, 0.6007, 0.5213], ["Nd", 0.6247, 0.6146, 0.5839], ["Nd", 0.3727, 0.3556, 0.7605], ["O", 0.4908, 0.912, 0.7795], ["Nd", 0.9184, 0.4683, 0.4955], ["O", 0.9784, 0.9503, 0.4443], ["O", 0.7493, 0.2496, 0.4204], ["O", 0.0377, 0.3499, 0.42], ["Nd", 0.7723, 0.9722, 0.6476], ["Nd", 0.9832, 0.5876, 0.6447], ["O", 0.5756, 0.2559, 0.7884], ["O", 0.1913, 0.6749, 0.6194], ["O", 0.465, 0.617, 0.9765], ["O", 0.7995, 0.4535, 0.7736], ["O", 0.2416, 0.2899, 0.9769], ["O", 0.5182, 0.8355, 0.4165], ["O", 0.1658, 0.4562, 0.7908], ["O", 0.6095, 0.1221, 0.6176], ["O", 0.4576, 0.1549, 0.4194], ["Nd", 0.8151, 0.1512, 0.9011], ["O", 0.9807, 0.4336, 0.7002], ["O", 0.3122, 0.4369, 0.4195], ["Nd", 0.5852, 0.7392, 0.903], ["O", 0.9883, 0.6535, 0.4198], ["O", 0.9021, 0.334, 0.9508], ["O", 0.0395, 0.9616, 0.5303], ["O", 0.3094, 0.1452, 0.8696], ["O", 0.4788, 0.5603, 0.7882], ["O", 0.7361, 0.7888, 0.9757], ["O", 0.3337, 0.0816, 0.9524], ["O", 0.8145, 0.7547, 0.7766], ["Nd", 0.0477, 0.2147, 0.6729], ["O", 0.5345, 0.5077, 0.4426], ["Nd", 0.2589, 0.5119, 0.5696], ["Nd", 0.2799, 0.6298, 0.8368], ["O", 0.8157, 0.4898, 0.6081], ["O", 0.7099, 0.4703, 0.5272], ["O", 0.927, 0.2527, 0.5272], ["O", 0.8569, 0.7645, 0.6659], ["Nd", 0.1241, 0.1568, 0.5639], ["O", 0.6512, 0.0604, 0.9767], ["O", 0.2495, 0.7488, 0.4175], ["O", 0.9281, 0.1263, 0.6148], ["Nd", 0.391, 0.325, 0.9089], ["O", 0.38, 0.8663, 0.5053], ["O", 0.4833, 0.5378, 0.8786], ["Nd", 0.4991, 0.983, 0.5579], ["Nd", 0.9046, 0.8321, 0.8379], ["Nd", 0.6692, 0.4404, 0.835], ["O", 0.6282, 0.1627, 0.5261], ["Nd", 0.2219, 0.9372, 0.9029], ["O", 0.312, 0.0495, 0.5984], ["Nd", 0.508, 0.0584, 0.8345], ["Nd", 0.4949, 0.3567, 0.5023], ["O", 0.7699, 0.5952, 0.4471], ["Nd", 0.27, 0.9393, 0.7518], ["Nd", 0.9859, 0.587, 0.759]]}, "structure_after_r2scan": {"lattice_angstrom": [[8.708, 4.354, 0.0], [-4.354, 8.708, 0.0], [0.0, 0.0, 32.948]], "sites_fractional": [["Si", 0.0344, 0.0024, 0.4018], ["Si", 0.3179, 0.1056, 0.3933], ["Si", 0.1815, 0.3935, 0.393], ["Si", 0.4658, 0.4909, 0.4032], ["Si", 0.3895, 0.7955, 0.3915], ["Si", 0.6756, 0.8982, 0.4018], ["Si", 0.6039, 0.2012, 0.3956], ["Si", 0.8956, 0.2986, 0.3949], ["Si", 0.8284, 0.611, 0.4019], ["Si", 0.112, 0.7018, 0.3914], ["C", 0.249, 0.249, 0.3618], ["C", 0.3531, 0.9511, 0.3612], ["C", 0.4445, 0.6408, 0.3643], ["C", 0.5466, 0.3546, 0.3663], ["C", 0.6501, 0.0475, 0.3648], ["C", 0.7524, 0.7529, 0.3684], ["C", 0.8495, 0.4547, 0.3652], ["C", 0.954, 0.1442, 0.3663], ["C", 0.0567, 0.8556, 0.3634], ["C", 0.1486, 0.5476, 0.3608], ["Si", 0.0992, 0.1972, 0.3303], ["Si", 0.2016, 0.9025, 0.3292], ["Si", 0.2999, 0.5965, 0.3293], ["Si", 0.4006, 0.3023, 0.3305], ["Si", 0.5035, 0.9999, 0.3297], ["Si", 0.6014, 0.6968, 0.3327], ["Si", 0.6977, 0.4042, 0.3322], ["Si", 0.8021, 0.0962, 0.3319], ["Si", 0.9001, 0.8036, 0.3322], ["Si", 0.9966, 0.5003, 0.3297], ["C", 0.15, 0.05, 0.2973], ["C", 0.45, 0.15, 0.2973], ["C", 0.35, 0.45, 0.2973], ["C", 0.65, 0.55, 0.2973], ["C", 0.55, 0.85, 0.2973], ["C", 0.85, 0.95, 0.2973], ["C", 0.75, 0.25, 0.2973], ["C", 0.05, 0.35, 0.2973], ["C", 0.95, 0.65, 0.2973], ["C", 0.25, 0.75, 0.2973], ["Si", 0.0, 0.0, 0.2643], ["Si", 0.3, 0.1, 0.2643], ["Si", 0.2, 0.4, 0.2643], ["Si", 0.5, 0.5, 0.2643], ["Si", 0.4, 0.8, 0.2643], ["Si", 0.7, 0.9, 0.2643], ["Si", 0.6, 0.2, 0.2643], ["Si", 0.9, 0.3, 0.2643], ["Si", 0.8, 0.6, 0.2643], ["Si", 0.1, 0.7, 0.2643], ["C", 0.25, 0.25, 0.2313], ["C", 0.35, 0.95, 0.2313], ["C", 0.45, 0.65, 0.2313], ["C", 0.55, 0.35, 0.2313], ["C", 0.65, 0.05, 0.2313], ["C", 0.75, 0.75, 0.2313], ["C", 0.85, 0.45, 0.2313], ["C", 0.95, 0.15, 0.2313], ["C", 0.05, 0.85, 0.2313], ["C", 0.15, 0.55, 0.2313], ["Si", 0.1, 0.2, 0.1982], ["Si", 0.2, 0.9, 0.1982], ["Si", 0.3, 0.6, 0.1982], ["Si", 0.4, 0.3, 0.1982], ["Si", 0.5, 1.0, 0.1982], ["Si", 0.6, 0.7, 0.1982], ["Si", 0.7, 0.4, 0.1982], ["Si", 0.8, 0.1, 0.1982], ["Si", 0.9, 0.8, 0.1982], ["Si", 1.0, 0.5, 0.1982], ["C", 0.15, 0.05, 0.1652], ["C", 0.45, 0.15, 0.1652], ["C", 0.35, 0.45, 0.1652], ["C", 0.65, 0.55, 0.1652], ["C", 0.55, 0.85, 0.1652], ["C", 0.85, 0.95, 0.1652], ["C", 0.75, 0.25, 0.1652], ["C", 0.05, 0.35, 0.1652], ["C", 0.95, 0.65, 0.1652], ["C", 0.25, 0.75, 0.1652], ["Si", 0.0, 0.0, 0.1321], ["Si", 0.3, 0.1, 0.1321], ["Si", 0.2, 0.4, 0.1321], ["Si", 0.5, 0.5, 0.1321], ["Si", 0.4, 0.8, 0.1321], ["Si", 0.7, 0.9, 0.1321], ["Si", 0.6, 0.2, 0.1321], ["Si", 0.9, 0.3, 0.1321], ["Si", 0.8, 0.6, 0.1321], ["Si", 0.1, 0.7, 0.1321], ["C", 0.25, 0.25, 0.0991], ["C", 0.35, 0.95, 0.0991], ["C", 0.45, 0.65, 0.0991], ["C", 0.55, 0.35, 0.0991], ["C", 0.65, 0.05, 0.0991], ["C", 0.75, 0.75, 0.0991], ["C", 0.85, 0.45, 0.0991], ["C", 0.95, 0.15, 0.0991], ["C", 0.05, 0.85, 0.0991], ["C", 0.15, 0.55, 0.0991], ["Si", 0.0981, 0.2013, 0.0653], ["Si", 0.2051, 0.9005, 0.0651], ["Si", 0.3013, 0.6018, 0.0667], ["Si", 0.3988, 0.2992, 0.0666], ["Si", 0.4946, 0.9991, 0.0649], ["Si", 0.5998, 0.7, 0.0655], ["Si", 0.7055, 0.3994, 0.0651], ["Si", 0.8008, 0.1006, 0.0663], ["Si", 0.8992, 0.8006, 0.0673], ["Si", 0.9944, 0.5005, 0.0649], ["C", 0.1541, 0.0516, 0.0323], ["C", 0.4442, 0.151, 0.0315], ["C", 0.3505, 0.4514, 0.0351], ["C", 0.6574, 0.5498, 0.0321], ["C", 0.543, 0.8491, 0.0313], ["C", 0.8492, 0.9486, 0.0343], ["C", 0.7532, 0.2472, 0.0313], ["C", 0.0406, 0.3498, 0.0303], ["C", 0.9473, 0.6564, 0.0333], ["C", 0.2549, 0.7483, 0.0314], ["Si", 0.0055, 0.9851, 0.0034], ["Si", 0.2883, 0.1275, 0.9959], ["Si", 0.194, 0.4175, 0.0038], ["Si", 0.5071, 0.4849, 0.0037], ["Si", 0.407, 0.7701, 0.9944], ["Si", 0.6937, 0.9118, 0.0025], ["Si", 0.5988, 0.1984, 0.0017], ["Si", 0.9009, 0.2689, 0.9923], ["Si", 0.7972, 0.6299, 0.9974], ["Si", 0.0993, 0.7001, 0.0019], ["O", 0.3627, 0.8113, 0.8648], ["O", 0.1688, 0.3949, 0.8795], ["Nd", 0.8398, 0.043, 0.5013], ["O", 0.9606, 0.1134, 0.9755], ["O", 0.9841, 0.0167, 0.8689], ["Nd", 0.0983, 0.2175, 0.8358], ["O", 0.3821, 0.8257, 0.9498], ["O", 0.4775, 0.3081, 0.7001], ["O", 0.2541, 0.1215, 0.786], ["O", 0.8348, 0.121, 0.6965], ["Nd", 0.6849, 0.2605, 0.7311], ["O", 0.7535, 0.61, 0.8676], ["O", 0.7082, 0.8659, 0.5351], ["O", 0.5457, 0.8486, 0.6125], ["O", 0.855, 0.5601, 0.9588], ["O", 0.0557, 0.8453, 0.9766], ["Nd", 0.3313, 0.8739, 0.6451], ["Nd", 0.7712, 0.2976, 0.5816], ["Nd", 0.4255, 0.2776, 0.631], ["O", 0.1993, 0.0327, 0.6892], ["O", 0.6736, 0.9208, 0.8697], ["O", 0.1875, 0.0585, 0.4202], ["O", 0.4066, 0.7911, 0.7063], ["O", 0.8666, 0.3081, 0.858], ["O", 0.1839, 0.343, 0.623], ["O", 0.3088, 0.3364, 0.5402], ["Nd", 0.1747, 0.851, 0.4916], ["O", 0.7228, 0.9368, 0.4463], ["O", 0.06, 0.6974, 0.8742], ["O", 0.5599, 0.4296, 0.595], ["O", 0.1489, 0.5574, 0.9775], ["O", 0.5457, 0.3413, 0.977], ["Nd", 0.9458, 0.4946, 0.8987], ["O", 0.5751, 0.223, 0.8773], ["O", 0.4547, 0.6163, 0.5354], ["O", 0.1326, 0.7271, 0.7818], ["Nd", 0.5655, 0.7025, 0.7544], ["Nd", 0.5878, 0.7347, 0.4875], ["O", 0.1062, 0.638, 0.5176], ["Nd", 0.6745, 0.6536, 0.5888], ["Nd", 0.349, 0.3233, 0.76], ["O", 0.4662, 0.876, 0.7843], ["Nd", 0.9242, 0.4996, 0.4985], ["O", 0.9801, 0.9529, 0.4448], ["O", 0.7514, 0.2488, 0.4199], ["O", 0.0389, 0.3503, 0.4198], ["Nd", 0.774, 0.9846, 0.6422], ["Nd", 0.0011, 0.5968, 0.644], ["O", 0.5476, 0.223, 0.7879], ["O", 0.2035, 0.695, 0.6204], ["O", 0.4661, 0.6155, 0.976], ["O", 0.7657, 0.4267, 0.7702], ["O", 0.2457, 0.2882, 0.9768], ["O", 0.5227, 0.8332, 0.4182], ["O", 0.1427, 0.4162, 0.7923], ["O", 0.6214, 0.1412, 0.6156], ["O", 0.4583, 0.1531, 0.4189], ["Nd", 0.7883, 0.1303, 0.8973], ["O", 0.9967, 0.445, 0.6988], ["O", 0.3119, 0.4364, 0.4198], ["Nd", 0.5473, 0.7203, 0.8988], ["O", 0.9865, 0.654, 0.4197], ["O", 0.8531, 0.3097, 0.9476], ["O", 0.0547, 0.9972, 0.5282], ["O", 0.2837, 0.1174, 0.8711], ["O", 0.4525, 0.5238, 0.7886], ["O", 0.734, 0.7773, 0.9757], ["O", 0.3043, 0.0659, 0.9523], ["O", 0.7961, 0.7286, 0.7775], ["Nd", 0.0497, 0.2124, 0.6724], ["O", 0.5235, 0.5194, 0.4475], ["Nd", 0.2586, 0.5551, 0.5656], ["Nd", 0.2527, 0.5995, 0.8348], ["O", 0.8712, 0.5036, 0.5972], ["O", 0.7181, 0.5376, 0.5251], ["O", 0.9382, 0.2829, 0.5256], ["O", 0.8301, 0.7556, 0.6423], ["Nd", 0.1353, 0.186, 0.5655], ["O", 0.6507, 0.056, 0.9764], ["O", 0.2497, 0.7521, 0.4184], ["O", 0.9381, 0.142, 0.613], ["Nd", 0.3687, 0.3022, 0.9073], ["O", 0.3972, 0.8899, 0.505], ["O", 0.4556, 0.5113, 0.878], ["Nd", 0.5144, 0.0049, 0.5584], ["Nd", 0.8689, 0.8037, 0.8399], ["Nd", 0.6401, 0.4128, 0.8331], ["O", 0.6475, 0.1876, 0.527], ["Nd", 0.1975, 0.9148, 0.902], ["O", 0.3248, 0.0738, 0.5984], ["Nd", 0.4748, 0.0382, 0.8334], ["Nd", 0.5184, 0.3935, 0.5134], ["O", 0.7676, 0.5867, 0.4457], ["Nd", 0.2562, 0.9068, 0.7505], ["Nd", 0.9691, 0.5492, 0.7608]]}, "definitions": "The barrier for holes is the channel's valence edge less the insulator's, and that for electrons is the insulator's conduction edge less the channel's. By our own rule, the glass's valence edge passes over one filled level for every 20 anions, which in oxides usually puts it 0.2 to 0.7 eV under the highest, and with nitrogen can put it further. Its conduction edge passes over up to as many empty levels that are spread over fewer than ten atoms.", "notes_on_the_results": {"caveats": ["Half or more of this design's stacks partly crystallised, so its mean barriers aren't those of a wholly amorphous insulator."]}, "run_times": ["r²SCAN and HSE06 on the channel's crystal in our DFT code (8 atoms): 9 s on 16 vCPUs (AMD EPYC).", "melt, quench and vibrations of the glass with PET-MAD, 6 runs (95 atoms): 1,860 to 2,078 s each on 4 vCPUs (AMD EPYC).", "r²SCAN relaxation of the glass in our DFT code, 6 runs (95 atoms): 143 to 691 s each on 16 vCPUs (AMD EPYC, Intel Xeon).", "levels of the glass in our DFT code, once with HSE06 and twice with dielectric-dependent PBE0, 6 runs (95 atoms): 255 to 420 s each on 16 vCPUs (AMD EPYC, Intel Xeon).", "melt and quench of the insulator on the channel with PET-MAD, 10 runs (225 atoms): 916 to 1,256 s each on 16 vCPUs (AMD EPYC).", "r²SCAN relaxation of the stack in our DFT code, 10 runs (225 atoms): 116 to 442 s each on 16 vCPUs (AMD EPYC, Intel Xeon)."]}